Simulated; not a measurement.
{"formula": "Ca5Si2O8(CO3)", "space_group": "P2_1/c", "property": "point defect", "of": {"defect": "As on Si's site", "site": ["Si", "4e", 0.1044, 0.2497, 0.0266]}, "method": {"name": "r²SCAN supercell at one k-point, searched from several starting structures in PBEsol, corrected for its size, and set against HSE06's band edges", "program": "VASP 6.6.1, with our DFT code for the band edges and the permittivity, and pydefect 0.10.1 for the correction"}, "notes": ["Charges from +1 to −1 were calculated, in a supercell of 152 atoms whose images lie 12.4 Å apart. There, at one mean-value k-point, away from Γ, VASP relaxed twelve defect structures with PBEsol, and then, with r²SCAN, the best at each charge that the defect held. A relaxation stops, often at its first step in the second functional, once it is predicted to gain under 4 meV more in the first or 8 meV in the second, and that gain is counted. One that runs out of steps may have up to 50 meV left. The size correction (after Kumagai and Oba) uses a static permittivity of 8.6 to 11.8 by axis. Of two sites it is on the one that is lowest at a charge of +1, by 0.55 eV in PBEsol. Its other charges were started only there, and on another site its levels may differ.", "The remaining notes are on the crystal's structure and ground state.", "The gap in r²SCAN is typically 20 to 30% too narrow, by our tests."], "caution": "Some of these results are doubtful; see the notes after them.", "values": {"host_band_gap_eV": 6.39, "stable_charges": [1], "further_charges_may_be_stable": true, "transition_levels": [], "formation_energy_with_fermi_level_at_valence_band_top_eV": {"+1": -2.88}, "formation_energy_with_fermi_level_in_mid_gap_eV": 0.32, "growth_for_these_energies": {"favours_the_defect": "most", "chemical_potentials_from_elements_at_0_K_eV": {"As": 0.0, "Si": -5.1}, "in_equilibrium_with": ["elemental As", "solid CaCO₃ from the Materials Project", "solid CaO from the Materials Project", "solid Ca₁₀(AsO₄)₆(CO₃) (structure by analogy)"]}}, "structure": {"cell": {"a": 14.145, "b": 6.687, "c": 10.456, "beta": 101.35}, "sites": [["Ca", "4e", 0.0445, 0.0608, 0.2602], ["Ca", "4e", 0.111, 0.7418, 0.0323], ["Ca", "4e", 0.3262, 0.0082, 0.1333], ["Ca", "4e", 0.3308, 0.0086, 0.5458], ["Ca", "4e", 0.4264, 0.6599, 0.3595], ["Si", "4e", 0.1044, 0.2497, 0.0266], ["Si", "4e", 0.4434, 0.223, 0.3666], ["C", "4e", 0.2196, 0.6994, 0.3114], ["O", "4e", 0.0305, 0.1617, 0.8991], ["O", "4e", 0.0337, 0.1523, 0.6162], ["O", "4e", 0.1288, 0.7181, 0.2924], ["O", "4e", 0.1653, 0.0686, 0.1095], ["O", "4e", 0.17, 0.0766, 0.4769], ["O", "4e", 0.2638, 0.6974, 0.2141], ["O", "4e", 0.2703, 0.688, 0.4289], ["O", "4e", 0.3887, 0.1667, 0.7349], ["O", "4e", 0.4031, 0.505, 0.8607], ["O", "4e", 0.418, 0.1641, 0.9948], ["O", "4e", 0.4406, 0.7415, 0.1265]], "relaxed_in": "r²SCAN", "starting_structure": "a measured one from the Crystallography Open Database"}, "ground_state": {"method": "r²SCAN", "program": "our DFT code", "energy_above_hull_meV_per_atom": 0, "magnetic_order": "none"}, "notes_on_the_results": {"notes": ["Aligned by the mean electrostatic potential, HSE06's valence-band top lies 0.78 eV below r²SCAN's, and its conduction-band bottom 0.29 eV above r²SCAN's, whose gap is 5.32 eV with the supercell's settings. Unless it is said below, a deep level stays put while those edges move, so its depth changes by that edge's shift.", "At a charge of +1, it has 4 O at 1.69 Å, where Si had 4 O at 1.63 Å. At a charge of −1, it has 4 O at 1.79 to 1.97 Å, where Si had 4 O at 1.63 Å, and lies 0.5 Å off the site.", "The following capture's numbers are only for information, and aren't settled, since the energy of one of its two charges isn't. At a charge of −1 the defect can capture a hole from the valence-band top, which frees 3.75 eV. The atoms then move, by 3.0 amu^½ Å in mass-weighted distance, and give 1.54 eV to phonons, so the emission peaks at 2.22 eV. Of that relaxation, 0.39 eV is the correction for the cell's size, mostly for the ions' polarisation beyond it. The motion and its forces are only those within the cell. By the forces that set off that motion, the phonons' mean energy is 59 meV, and so the Huang–Rhys factor is 26. That makes the band 0.71 eV wide at half its height in the cold, and 0.79 eV at 300 K. The two states' parabolas cross 0.80 eV up, which is the classical barrier to capture without light. Any error in HSE06's gap passes into these energies. This capture is at the level (0/−1), 3.75 eV above the valence-band top and 2.64 eV below the conduction-band bottom. That isn't among the levels above, since the state at a charge of 0 misses being stable by 0.24 eV where it comes nearest. In that state, with one unpaired electron and 89% of the atoms' spin on two O and one As, it has 4 O at 1.75 to 1.84 Å, where Si had 4 O at 1.63 Å, and lies 0.3 Å off the site.", "At a charge of −1, but for the move of the conduction-band bottom to HSE06's, electrons are bound hardly more deeply than in the perfect crystal, if at all, and may lie on the host. So that charge isn't counted. Whether a charge more negative than +1 is stable isn't known, since that turns on an energy that this method can't give.", "These numbers aren't settled, and are only for information. With the Fermi level at the valence-band top, the formation energy came out at 1.36 eV at a charge of 0 and 5.11 eV at −1. Counted from the valence-band top, the runs put the level (+1/−1) at 3.99 eV.", "O₂ is taken as no richer than at 1000 K and 1 bar, and all else is at 0 K. With the Fermi level less than 2.88 eV above the valence-band top its energy is below zero, so it would form until it had pushed the Fermi level back.", "Only the nearest neighbours are listed, so longer bonds may be left out. HSE06 often makes so wide a gap too narrow, by a few tenths of an eV or, in the widest, by over 2 eV, so levels may lie further from one edge or both than is given, and one just inside the true gap may be missed. The edges' error also passes into the formation energies of charged states, and of those with a shallow or localised carrier."], "on_the_method": {"known_error": "Twenty donors' levels were 0.15 eV from measured ones on average, but the seven deeper than 0.1 eV were 0.4 off and the worst 1.4; formation energies were 0.5 eV off for Schottky and Frenkel pairs, nearly all in halides, and a like calculation of neutral oxygen vacancies was 0.8 eV off."}}, "run_times": {"this_property": ["Our DFT code, r²SCAN single point (76 atoms, 12 k-points): 11 s on 16 vCPUs (AMD EPYC).", "Our DFT code, HSE06 single point with band energies (76 atoms, 9 k-points, bands at 1 k-point): 6.3 min on 32 vCPUs (AMD EPYC).", "Our DFT code, r²SCAN single point with band energies (76 atoms, 30 k-points, bands at 4 k-points): 28 s on 16 vCPUs (AMD EPYC).", "Our DFT code, r²SCAN DFPT Γ-point phonons, permittivity and Born charges with their ground state (76 atoms, 12 k-points, further k-points of its own for the field's response): 6.1 min on 16 vCPUs (AMD EPYC).", "pydefect, finite-size charge corrections, 12 runs: 2 to 3 s each on 4 vCPUs (AMD EPYC), summing to 28 s.", "Its runs, timed or not, include those on the perfect crystal, and any on an element, but not those behind its hull of competing phases."]}}